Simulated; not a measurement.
{"formula": "CoNi2Cu", "space_group": "R-3m", "property": "band gap", "method": {"name": "HSE06, without phonons or spin–orbit coupling", "program": "dft", "known_error": "In our tests HSE06 closed several narrow gaps, of up to 0.3 eV, and an optical one of 0.75 eV. A zero can also be false where the real crystal has a lower symmetry."}, "notes": ["The remaining notes are on the crystal's structure and ground state.", "r²SCAN puts the magnetic metals Cr, Fe and Co too low in energy beside many of their compounds, so one that has been made can seem unstable, most of all where that element is among its competing phases.", "r²SCAN can give a metal moments that are too large, or that the real one lacks, and can choose the wrong order."], "caution": "The crystal's structure or ground state is in some doubt; see the notes after the results.", "structure": {"cell": {"a": 2.47, "c": 24.481}, "sites": [["Co", "3a", 0, 0, 0], ["Ni", "6c", 0, 0, 0.2515], ["Cu", "3b", 0, 0, 0.5]], "relaxed_in": "r²SCAN", "starting_structure": "a calculated one from the Alexandria database"}, "values": {"band_gap_eV": 0.0}, "ground_state": {"method": "r²SCAN", "program": "dft", "energy_above_hull_meV_per_atom": 38, "band_gap_eV": 0.0, "magnetic_order": "ferromagnetic", "kind_of_order_is_decided_in_this_method": false}, "notes_on_the_results": {"notes": ["Neither spin has a gap at the Fermi level in HSE06.", "HSE06's result is from a start with a U on the d or f orbitals (but none in the result), which ends 63 meV per atom below the usual start, with no atom moved.", "The remaining notes are on the crystal's structure and ground state.", "The magnetic order is undecided, since the lowest states are too close to rank with confidence."]}, "run_times": {"this_property": ["HSE06 single point with band energies (4 atoms, 432 k-points, bands at 9 k-points, spin-polarised): 5.7 min on 16 vCPUs (AMD EPYC).", "HSE06 single point (4 atoms, 432 k-points, spin-polarised): 19 s on 16 vCPUs (AMD EPYC).", "HSE06 single point with band energies (4 atoms, 432 k-points, bands at 9 k-points, spin-polarised): 38 s on 16 vCPUs (AMD EPYC).", "Together these used 1.8 vCPU-hours."]}}